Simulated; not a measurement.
{"step": "SiN(C(CH3)(NCH3))(CH3)* → Me-amd* + Si*", "abbreviations": {"Me-amd": "N,N'-dimethylacetamidinate, C4H9N2"}, "face": "δ-Ni₂Si(100)", "about": "Part of a network of reactions for the thermal atomic layer deposition of Ni2Si on itself. The slab was cut from the crystal at rev-vdW-DF2's lattice (a = 5.016, b = 3.715, c = 7.040 Å), and is 6.9 Å thick, with its lowest 44% of atoms held and Ni outermost. In rev-vdW-DF2 it had the lowest surface energy, by only 1 to 3%, of 57 endings of 9 low-index faces that aren't polar, each in its smallest cell, at chemical potentials midway between those of the film's equilibria with its two neighbouring solids. In rev-vdW-DF2's tests of this slab with Cl, CO and an adatom, a finer k-mesh than the energies' moved an energy of adsorption by up to 0.007 eV (0.5%), a wider cell (where the site was the same) by 0.009 eV (0.7%), and more held layers by 0.07 eV (5.0%), where the percentages are of those energies' mean size. The film is taken to be this form of the crystal, though it may grow in another, or be amorphous.", "method": "Plane-wave PAW DFT in our DFT code. rev-vdW-DF2 made the structures and vibrations, from starts that learned potentials proposed, and r²SCAN+rVV10, optB88-vdW and RPBE are single points on those structures. optB88-vdW is close kin to rev-vdW-DF2, so their agreement shows little, and RPBE has no dispersion, so it binds large fragments too weakly. A star marks what is adsorbed. Each fragment is alone in its cell on a clean face, where a film that grows is crowded and rough. Energies are electronic, with no zero-point energy unless they say so. The slab is Ni48Si24, with its lowest 32 atoms held, in a cell of 1.05 nm² by 25 Å, with a dipole correction. Its k-mesh is 2×2 shifted for structures and 3×3 for energies, which are extrapolated from a Gaussian smearing of 0.2 eV. Each energy had a search for lower electronic states. rev-vdW-DF2's also tested for a magnet, and the other methods have spin only where it found one. Wavenumbers are with the slab held still, so by the reduced mass the stretch of a bond to one of its atoms is too low, by up to about half where that atom is much the lighter. Reactants and products are each at their lowest found, and apart, from runs that aren't among those timed here. Atoms count as bonded within 1.22 times the sum of their covalent radii plus 0.1 Å, and hollows of different stacking aren't told apart.", "search": "The learned potential PET-MAD began 18 scans and 40 guesses with the bonds half made, and refined the lowest, which it also tried at 24 other places. Another learned potential climbed from 32 copies of the lowest tops. DFT tried 2 of the lowest paths, and a lower one may exist. Moves between sites and conformers are taken to be faster than the step. One calculator jumped between all these structures, which is the likely cause of any warning on its trajectory's energy.", "known_errors": ["Against 15 barriers of small molecules on Ru, Rh, Ir and NiAl, derived from measurements (three are those of functionals that match molecular beams, one of them RPBE), the mean absolute error was 0.41 eV (46% of the mean size) in rev-vdW-DF2, 0.50 (55%) in r²SCAN+rVV10, 0.35 (39%) in optB88-vdW and 0.16 (18%) in RPBE. On average rev-vdW-DF2 put the 7 from the gas 0.56 eV (77%) too low, the 5 splittings on the surface 0.29 eV (31%) too low and the 3 recombinations 0.28 eV (22%) too high. In rev-vdW-DF2, 29 differences between them of over 0.2 eV (0.87 on average) were 58% off, and 86% had the right sign. So rev-vdW-DF2 missed our pass mark (0.2 eV and 25%, with differences under 50% off and 85% right in sign). RPBE met it. Trends between faces are barely tested. No measured case had a halogen, a precursor or a large ligand, or was on Mo or a silicide.", "A random 162 steps were searched again on PET-MAD alone, about three times as hard and from another seed. In rev-vdW-DF2 its top was over 0.1 eV lower (about 14% of a typical barrier) in 24, and that much higher in 11. Only 10 of the lower ones were converged saddles that lead to the products, and those were at most 0.5 eV lower.", "As a test of the program alone, VASP made r²SCAN+rVV10 single points on the same structures for 1099 steps of smaller fragments without spin. Its barriers differed from our DFT code's by a mean 0.004 eV (0.6% of their mean size), and by at most 0.03."], "outcome": "The top is a saddle that was converged on DFT's forces, with a negative curvature along its mode. DFT relaxations from its two sides gave the structures before and after it. Those could stop at 0.05 eV/Å, so either may be a shelf and no true minimum.", "top_above_the_reactants_eV": {"rev-vdW-DF2": 0.61, "r²SCAN+rVV10": 0.61, "optB88-vdW": 0.63, "RPBE": 0.92, "range": "0.31 eV, 45% of their mean size (0.02 eV without RPBE)"}, "reaction_energy_eV": {"rev-vdW-DF2": 0.19, "r²SCAN+rVV10": 0.18, "optB88-vdW": 0.2, "RPBE": 0.4, "range": "0.22 eV, 91% of their mean size (0.02 eV without RPBE)", "signs": "agree"}, "rates": {"about": "By transition-state theory, at kT/h over the highest in free energy of the top and the two sides, with no tunnelling, diffusion or count of equivalent paths. Where two fragments meet, a constant is per site, and is to be multiplied by both coverages. The adsorbate's atoms vibrate harmonically on a rigid slab, with imaginary modes and those under 50 cm⁻¹ raised to that, which understates the entropy of what is loosely bound.", "°C": [200, 300, 400], "forward": {"rev-vdW-DF2_zero_point_change_to_the_top_eV": -0.03, "rev-vdW-DF2_prefactor_over_the_top_at_300_°C_per_s": "1.6e+12", "log10_rate_constant_per_s": {"rev-vdW-DF2": [6.1, 7.2, 7.9], "r²SCAN+rVV10": [6.0, 7.1, 7.9], "optB88-vdW": [5.8, 7.0, 7.8], "RPBE": [2.8, 4.4, 5.6], "range": [3.3, 2.8, 2.3], "range_without_RPBE": [0.3, 0.2, 0.1]}}, "backward": {"rev-vdW-DF2_zero_point_change_to_the_top_eV": -0.01, "rev-vdW-DF2_prefactor_over_the_top_at_300_°C_per_s": "3.1e+12", "log10_rate_constant_per_s": {"rev-vdW-DF2": [8.2, 9.0, 9.5], "r²SCAN+rVV10": [8.0, 8.8, 9.4], "optB88-vdW": [8.1, 8.9, 9.4], "RPBE": [7.2, 8.1, 8.8], "range": [1.0, 0.9, 0.7], "range_without_RPBE": [0.2, 0.2, 0.1]}}}, "in_rev-vdW-DF2": {"apart": {"SiN(C(CH3)(NCH3))(CH3)*": "N to 1 Ni; Si to 4 Ni and 1 Si", "Me-amd*": "N to 1 Ni; N to 1 Si", "Si*": "Si to 4 Ni and 1 Si"}, "along_the_path": {"before": {"eV_against_the_top_on_the_structures_mesh": -0.3, "parting_N11–Si16_Å": 1.92, "bonded": "N to 1 Ni (×2); Si to 4 Ni and 1 Si"}, "top": {"eV_against_the_top_on_the_structures_mesh": 0.0, "parting_N11–Si16_Å": 2.77, "bonded": "N to 1 Ni (×2); Si to 2 Ni and 1 Si"}, "after": {"eV_against_the_top_on_the_structures_mesh": -0.2, "parting_N11–Si16_Å": 4.14, "bonded": "N to 1 Ni (×2); Si to 3 Ni and 3 Si"}}, "at_the_top": {"bonds_to_the_slab_Å": {"N5–Ni(s)": [1.91], "N11–Ni(s)": [1.95], "Si16–Ni(s)": [2.27, 2.31], "Si16–Si(s)": [2.46]}, "own_bonds_Å": {"C1–N5": 1.47, "N5–C6": 1.33, "C6–C7": 1.51, "C6–N11": 1.35, "N11–C12": 1.47}, "bader_charge_e": 0.01, "bader_charges_e": {"C1": 0.32, "N5": -1.1, "C6": 1.01, "C7": 0.02, "N11": -1.09, "C12": 0.32, "Si16": 0.41}, "work_function_eV": {"clean": 4.95, "with_it": 3.97}, "d_band_centre_of_the_bonded_atoms_when_clean_eV": -1.48, "largest_move_of_a_slab_atom_Å": 0.58, "wavenumbers_cm-1": "88i 51 72 100 108 120 187 203 224 236 249 252 280 301 361 439 516 555 627 813 963 1001 1018 1069 1081 1103 1122 1136 1335 1350 1377 1400 1412 1430 1434 1445 1450 1465 1480 2891 2898 2946 2958 2959 3001 3014 3029 3062", "structure_Å": "C1 0.00 0.00 2.59; H2 0.20 0.46 3.57; H3 -0.56 0.72 1.99; H4 -0.65 -0.88 2.74; N5 1.23 -0.34 1.88; C6 2.17 -1.03 2.52; C7 1.94 -1.44 3.96; H8 0.88 -1.65 4.14; H9 2.23 -0.63 4.66; H10 2.51 -2.33 4.22; N11 3.35 -1.37 1.93; C12 4.42 -1.88 2.79; H13 5.37 -1.76 2.26; H14 4.29 -2.96 3.00; H15 4.49 -1.34 3.75; Si16 4.33 0.99 0.86; Ni(s) 1.28 0.29 0.08; Ni(s) 3.67 -1.86 0.08; Si(s) 3.33 0.10 -1.21; Ni(s) 5.59 -0.22 -0.60; Ni(s) 2.93 2.26 -0.47"}}, "doubts": ["Some of these results are doubtful; see the notes after them."], "notes_on_the_results": {"doubts": ["SiN(C(CH3)(NCH3))(CH3)* moves an atom of the slab by 0.8 Å, so it doesn't simply lie on the face as that was cut.", "Si* moves an atom of the slab by 0.76 Å, so it doesn't simply lie on the face as that was cut."]}, "run_times": ["a search for a fragment's poses with the learned potential PET-MAD (88 atoms): 884 s on 16 vCPUs (AMD EPYC).", "a search for a step's saddles with the learned potential PET-MAD (88 atoms): 477 s on 16 vCPUs (AMD EPYC).", "rev-vdW-DF2 search for a saddle and its ends in our DFT code, with the learned potential PET-MAD choosing the steps (88 atoms): 501 s on 16 vCPUs (AMD EPYC).", "rev-vdW-DF2 relaxation of a slab in our DFT code (72 atoms): 23 s on 16 vCPUs (AMD EPYC).", "rev-vdW-DF2 single point on a slab in our DFT code, with a search for lower electronic states, 3 runs (72 to 88 atoms): 17 to 277 s each on 16 vCPUs (AMD EPYC).", "r²SCAN+rVV10 single point on a slab in our DFT code, with a search for lower electronic states, 2 runs (72 to 88 atoms): 100 to 141 s each on 16 vCPUs (AMD EPYC).", "optB88-vdW single point on a slab in our DFT code, with a search for lower electronic states, 2 runs (72 to 88 atoms): 37 to 43 s each on 16 vCPUs (AMD EPYC).", "RPBE single point on a slab in our DFT code, with a search for lower electronic states, 2 runs (72 to 88 atoms): 30 to 48 s each on 16 vCPUs (AMD EPYC).", "searches for saddles and their ends with a learned potential, and not DFT (88 atoms): 29 s on one shared H100.", "rev-vdW-DF2 force constants of an adsorbate by finite differences in our DFT code, 3 runs (88 atoms): 1,250 to 2,171 s each on 16 vCPUs (AMD EPYC, Intel Xeon)."]}